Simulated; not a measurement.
{"formula": "Ti2AlC", "space_group": "P6_3/mmc", "property": "formation and cohesive energy", "units": {"formation energy": "eV per atom", "cohesive energy": "eV per atom"}, "notes": ["These energies are for 0 K, without zero-point motion, and without spin–orbit coupling unless their method names it.", "The starting structure is a calculated one from the Materials Project, with 8 atoms in the primitive cell.", "Each ground state has the lowest of a few collinear magnetic orders, which needn't be the real crystal's.", "A method without structure_from relaxed the crystal itself. Its time sums all of its runs on this crystal, with any search of magnetic orders. A method with structure_from starts from that ground state, whose runs its time leaves out, and so does one with relaxed_again_from, which then relaxes the crystal by its own method. Runs on elements and free atoms, which many crystals share, are mostly left out too. Machines differ, so like runs' times can differ severalfold. K-points are counted before symmetry."], "calculated": {"the local density approximation": [{"method": "LDA", "program": "our DFT code", "notes": ["Its PAW files were made for PBE, and in tests two programs' LDA formation energies typically differed by 0.01 eV per atom, and by 0.02 in oxides."], "values": {"formation energy": -0.763}, "magnetic_order": "none", "vCPU_hours": 0.052, "longest_run": "Our DFT code, LDA relaxation (8 atoms, 432 k-points, 4 steps): 12 s on 4 vCPUs (Intel Xeon)"}], "GGAs": [{"method": "BLYP", "program": "our DFT code", "values": {"formation energy": -0.702}, "magnetic_order": "none", "vCPU_hours": 0.069, "longest_run": "Our DFT code, BLYP relaxation (8 atoms, 432 k-points, 6 steps): 24 s on 4 vCPUs (Intel Xeon)"}, {"method": "PBE", "program": "our DFT code", "values": {"formation energy": -0.715}, "magnetic_order": "none", "vCPU_hours": 0.049, "longest_run": "Our DFT code, PBE relaxation (8 atoms, 432 k-points, 4 steps): 11 s on 4 vCPUs (Intel Xeon)"}, {"method": "PBEsol", "program": "our DFT code", "values": {"formation energy": -0.753}, "magnetic_order": "none", "vCPU_hours": 0.061, "longest_run": "Our DFT code, PBEsol relaxation (8 atoms, 432 k-points, 6 steps): 16 s on 4 vCPUs (Intel Xeon)"}, {"method": "revPBE", "program": "our DFT code", "values": {"formation energy": -0.696}, "magnetic_order": "none", "vCPU_hours": 0.077, "longest_run": "Our DFT code, revPBE relaxation (8 atoms, 432 k-points, 6 steps): 24 s on 4 vCPUs (Intel Xeon)"}, {"method": "RPBE", "program": "our DFT code", "values": {"formation energy": -0.689}, "magnetic_order": "none", "vCPU_hours": 0.059, "longest_run": "Our DFT code, RPBE relaxation (8 atoms, 432 k-points, 6 steps): 17 s on 4 vCPUs (Intel Xeon)"}], "GGAs with dispersion forces": [{"method": "BEEF-vdW", "program": "VASP 6.6.1", "values": {"formation energy": -0.69}, "magnetic_order": "none"}, {"method": "optB86b-vdW", "program": "VASP 6.6.1", "values": {"formation energy": -0.759}, "magnetic_order": "none"}, {"method": "optB88-vdW", "program": "VASP 6.6.1", "values": {"formation energy": -0.761}, "magnetic_order": "none"}, {"method": "PBE+D3", "program": "our DFT code", "values": {"formation energy": -0.719}, "magnetic_order": "none", "vCPU_hours": 0.072, "longest_run": "Our DFT code, PBE+D3 relaxation (8 atoms, 432 k-points, 6 steps): 23 s on 4 vCPUs (Intel Xeon)"}, {"method": "rev-vdW-DF2", "program": "VASP 6.6.1", "values": {"formation energy": -0.754}, "magnetic_order": "none"}, {"method": "revPBE+D3", "program": "our DFT code", "values": {"formation energy": -0.715}, "magnetic_order": "none", "vCPU_hours": 0.059, "longest_run": "Our DFT code, revPBE+D3 relaxation (8 atoms, 432 k-points, 6 steps): 23 s on 4 vCPUs (Intel Xeon)"}, {"method": "rVV10", "program": "VASP 6.6.1", "values": {"formation energy": -0.664}, "magnetic_order": "none"}, {"method": "vdW-DF-cx", "program": "VASP 6.6.1", "values": {"formation energy": -0.77}, "magnetic_order": "none"}, {"method": "vdW-DF2", "program": "VASP 6.6.1", "values": {"formation energy": -0.651}, "magnetic_order": "none"}, {"method": "vdW-DF3-opt2", "program": "VASP 6.6.1", "values": {"formation energy": -0.756}, "magnetic_order": "none"}], "meta-GGAs": [{"method": "LAK", "program": "VASP 6.6.1", "values": {"formation energy": -0.728}, "magnetic_order": "none", "notes_on_the_results": {"notes": ["Its formation energy is from ω-Ti (space group P6/mmm, ferrimagnetic in LAK, unlike the real metal; LAK puts this form 16 meV per atom lower than hcp Ti), fcc Al (space group Fm-3m) and graphite (space group P6_3/mmc)."]}}, {"method": "MS2", "program": "VASP 6.6.1", "values": {"formation energy": -0.762}, "magnetic_order": "none"}, {"method": "OFR2", "program": "VASP 6.6.1", "notes": ["In our tests this functional took one or more elements, which it isn't run on, to energies that seem too low by over 0.1 eV per atom. A compound could do the same."], "values": {"formation energy": -0.799}, "magnetic_order": "none"}, {"method": "revTPSS", "program": "VASP 6.6.1", "notes": ["In our tests this functional took one or more elements, which it isn't run on, to energies that seem too low by over 0.1 eV per atom. A compound could do the same."], "values": {"formation energy": -0.771}, "magnetic_order": "none"}, {"method": "r²SCAN", "program": "our DFT code", "values": {"formation energy": -0.792, "cohesive energy": 5.94}, "magnetic_order": "none", "vCPU_hours": 0.13, "longest_run": "Our DFT code, r²SCAN relaxation (8 atoms, 432 k-points, 5 steps): 37 s on 4 vCPUs (Intel Xeon)", "notes_on_the_results": {"notes": ["Its formation energy is from ω-Ti (space group P6/mmm, lower in r²SCAN than its usual form), fcc Al (space group Fm-3m) and graphite (space group P6_3/mmc)."]}}, {"method": "r²SCAN", "program": "VASP 6.6.1", "values": {"formation energy": -0.79, "cohesive energy": 5.93}, "magnetic_order": "none", "notes_on_the_results": {"notes": ["Its formation energy is from ω-Ti (space group P6/mmm, lower in r²SCAN than its usual form), fcc Al (space group Fm-3m) and graphite (space group P6_3/mmc)."]}}, {"method": "r²SCAN+D3", "program": "our DFT code", "values": {"formation energy": -0.792}, "magnetic_order": "none", "vCPU_hours": 0.1, "longest_run": "Our DFT code, r²SCAN+D3 relaxation (8 atoms, 432 k-points, 6 steps): 33 s on 4 vCPUs (Intel Xeon)"}, {"method": "r²SCAN+D4", "program": "our DFT code", "values": {"formation energy": -0.802}, "magnetic_order": "none", "vCPU_hours": 0.1, "longest_run": "Our DFT code, r²SCAN+D4 relaxation (8 atoms, 432 k-points, 6 steps): 24 s on 4 vCPUs (Intel Xeon)"}, {"method": "r²SCAN+rVV10", "program": "our DFT code", "values": {"formation energy": -0.802, "cohesive energy": 6.12}, "magnetic_order": "none", "vCPU_hours": 0.12, "longest_run": "Our DFT code, r²SCAN+rVV10 single point (8 atoms, 128 k-points, spin-polarised): 16 s on 4 vCPUs (Intel Xeon)", "notes_on_the_results": {"notes": ["Its formation energy is from ω-Ti (space group P6/mmm, lower in r²SCAN+rVV10 than its usual form), fcc Al (space group Fm-3m) and graphite (space group P6_3/mmc)."]}}, {"method": "r²SCAN-L", "program": "VASP 6.6.1", "notes": ["In our tests this functional took one or more elements, which it isn't run on, to energies that seem too low by over 0.1 eV per atom. A compound could do the same."], "values": {"formation energy": -0.758}, "magnetic_order": "none"}, {"method": "SCAN", "program": "VASP 6.6.1", "values": {"formation energy": -0.798}, "magnetic_order": "none", "notes_on_the_results": {"notes": ["Its formation energy is from ω-Ti (space group P6/mmm, ferrimagnetic in SCAN, unlike the real metal; SCAN puts this form 27 meV per atom lower than hcp Ti), fcc Al (space group Fm-3m) and graphite (space group P6_3/mmc)."]}}], "hybrid functionals": [{"method": "HSE06", "program": "our DFT code", "values": {"formation energy": -0.817}, "magnetic_order": "none", "vCPU_hours": 1.1, "longest_run": "Our DFT code, HSE06 single point (8 atoms, 128 k-points, spin-polarised): 84 s on 16 vCPUs (AMD EPYC)", "notes_on_the_results": {"notes": ["Its formation energy is from ω-Ti (space group P6/mmm, ferrimagnetic in the lowest state that our search found in HSE06, unlike the real metal; HSE06 puts this form 38 meV per atom lower than hcp Ti), fcc Al (space group Fm-3m) and graphite (space group P6_3/mmc)."]}}, {"method": "HSE06+D3", "program": "our DFT code", "values": {"formation energy": -0.826}, "magnetic_order": "none", "vCPU_hours": 1.2, "longest_run": "Our DFT code, HSE06+D3 relaxation (8 atoms, 128 k-points, 6 steps): 83 s on 16 vCPUs (AMD EPYC)", "notes_on_the_results": {"notes": ["Its formation energy is from ω-Ti (space group P6/mmm, ferrimagnetic in the lowest state that our search found in HSE06+D3, unlike the real metal; HSE06+D3 puts this form 37 meV per atom lower than hcp Ti), fcc Al (space group Fm-3m) and graphite (space group P6_3/mmc)."]}}, {"method": "HSEsol", "program": "our DFT code", "values": {"formation energy": -0.853}, "magnetic_order": "none", "vCPU_hours": 0.84, "longest_run": "Our DFT code, HSEsol relaxation (8 atoms, 128 k-points, 5 steps): 64 s on 16 vCPUs (AMD EPYC)", "notes_on_the_results": {"notes": ["Its formation energy is from ω-Ti (space group P6/mmm, ferrimagnetic in the lowest state that our search found in HSEsol, unlike the real metal; HSEsol puts this form 27 meV per atom lower than hcp Ti), fcc Al (space group Fm-3m) and graphite (space group P6_3/mmc)."]}}, {"method": "r²SCAN0", "program": "our DFT code", "values": {"formation energy": -0.834}, "magnetic_order": "ferromagnetic, too faint to trust", "vCPU_hours": 1.7, "longest_run": "Our DFT code, r²SCAN0 relaxation (8 atoms, 128 k-points, spin-polarised, 4 steps): 2.1 min on 16 vCPUs (AMD EPYC)", "notes_on_the_results": {"notes": ["Its formation energy is from ω-Ti (space group P6/mmm, ferrimagnetic in the lowest state that our search found in r²SCAN0, unlike the real metal; r²SCAN0 puts this form 99 meV per atom lower than hcp Ti), fcc Al (space group Fm-3m) and graphite (space group P6_3/mmc)."]}}]}, "without_a_value": [{"methods": ["AM05 in VASP"], "why": "It ran, and gave no value of this that we count. Its report says: Elemental C couldn't be calculated in AM05, so there is no formation energy."}]}